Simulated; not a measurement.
{"formula": "AcPuPO2", "space_group": "Cmcm", "property": "orbital make-up of the electronic states", "method": {"name": "r²SCAN, with Löwdin's projections of the states", "program": "our DFT code", "known_error": "In our tests on 61 crystals, our DFT code and VASP agreed within 0.05 eV on a centre and 1 point on a share nine times in ten, but another choice of orbitals often changes a share by 10 to 60% of itself, and typically moves a centre by 0.1 eV, or by 0.3 for an early metal's d and 0.7 for a metal's p."}, "notes": ["Our DFT code projects the states on free atoms' orbitals, made orthogonal by Löwdin's method, and our own script averages over energy, so counts and shares are approximate.", "A shell's centre is the mean energy of the middle 80% of its filled states, over all its element's atoms, and its marks are the means around their 10% and 90% points. Its count includes its share of the bonds, so a formally empty shell has one too.", "What a shell has below the lowest energy that is counted, as in the 2s bands of N, O and F, is left out, so its count can be short.", "Energies are from the valence-band top, and states are counted down to −12 eV. A shell may have gaps between its marks, so its centre is a mean and needn't be a level. Weight in a distant band can pull a mark far out, and the centre too.", "In reality the 5f states of Pu are much changed by spin–orbit coupling and by correlation, which are left out, so their figures are only a rough guide.", "The shares of the highest filled and the lowest empty state are means over any states that are degenerate with them. Those within 0.3 eV can differ, since a flatter band nearby can outweigh that state.", "The rest of the states lies in shells that aren't named, such as most elements' outer s, or in no orbital, as between the atoms. Most metals' empty p shells aren't projected on, so their neighbours' counts and shares take in part of that weight.", "The d shells of Ac and Pu are wide enough to take in part of the neighbours' states, so their weight in the filled states can be too high.", "The f shell of Ac is empty in the free atom, so its count is mixed in from other states, and its weight in the filled states depends much on the projection.", "r²SCAN puts the empty f levels of Ac too low, so their share of the lowest empty states can be too high.", "The remaining notes are on the crystal's structure and ground state.", "A partly filled 5f shell has several states in r²SCAN, and a calculation can end in one that is up to 0.1 eV per atom above the lowest, with another gap and another ranking of the magnetic orders.", "r²SCAN puts the filled 5f levels of plutonium too high and the empty ones too low, so the real gap may be much wider than r²SCAN's, as it was by 1.5 to 2 eV in our tests of three dioxides.", "The ground state's two gaps alone don't show whether spin–orbit coupling has inverted the bands.", "With spin–orbit coupling a gap in r²SCAN is usually too narrow, unless the bands are inverted, so it needn't be nearer the real one than the gap without.", "r²SCAN can choose the wrong magnetic order, or give one to a crystal that really has none."], "caution": "The crystal's structure or ground state is in some doubt; see the notes after the results.", "values": {"filled_shells": {"Ac 6d": {"electrons_per_atom": 1.2, "centre_eV": -3.5, "lower_mark_eV": -6.1, "upper_mark_eV": -1.2}, "Ac 5f": {"electrons_per_atom": 0.4, "centre_eV": -3.25, "lower_mark_eV": -6.1, "upper_mark_eV": -1.0}, "Pu 6d": {"electrons_per_atom": 2.0, "centre_eV": -3.7, "lower_mark_eV": -9.0, "upper_mark_eV": -1.2}, "Pu 5f": {"electrons_per_atom": 5.0, "centre_eV": -1.25, "lower_mark_eV": -3.2, "upper_mark_eV": -0.5}, "P 3p": {"electrons_per_atom": 3.6, "centre_eV": -1.74, "lower_mark_eV": -3.1, "upper_mark_eV": -0.7}, "O 2p": {"electrons_per_atom": 4.6, "centre_eV": -3.74, "lower_mark_eV": -4.8, "upper_mark_eV": -2.4}}, "shares_within_0.3_eV_of_the_valence_band_top_percent": {"Pu 5f": 51, "P 3p": 33, "Pu 6d": 8, "Ac 6d": 3, "O 2p": 2, "Ac 5f": 1, "the rest": 3}, "shares_within_0.3_eV_of_the_conduction_band_bottom_percent": {"Pu 5f": 71, "Pu 6d": 18, "P 3p": 3, "O 2p": 3, "Ac 6d": 2, "Ac 5f": 1, "the rest": 2}, "shares_of_the_highest_filled_state_percent": {"Pu 5f": 56, "P 3p": 37, "O 2p": 3, "Ac 5f": 2, "Ac 6d": 1, "the rest": 3}, "shares_of_the_lowest_empty_state_percent": {"Pu 6d": 83, "P 3p": 5, "Ac 6d": 4, "O 2p": 3, "Ac 5f": 3, "the rest": 3}}, "structure": {"cell": {"a": 4.049, "b": 12.373, "c": 7.735}, "sites": [["Ac", "4c", 0, 0.2696, 0.25], ["Pu", "4a", 0, 0, 0], ["P", "4c", 0, 0.5403, 0.25], ["O", "8f", 0, 0.1657, 0.5566]], "relaxed_in": "r²SCAN", "starting_structure": "a calculated one from the Alexandria database"}, "ground_state": {"method": "r²SCAN", "program": "our DFT code", "energy_above_hull_meV_per_atom": 23, "magnetic_order": "antiferromagnetic"}, "notes_on_the_results": {"notes": ["The remaining notes are on the crystal's structure and ground state.", "The ground state's moments on plutonium are the spins alone, without the orbital moments that spin–orbit coupling brings. The real moments on plutonium, and their order, may be quite different, or they may vanish."]}, "run_times": {"this_property": ["Our DFT code, r²SCAN single point with density of states (20 atoms, 80 k-points, 504-point k-mesh for the density of states, spin-polarised): 2.6 min on 16 vCPUs (Intel Xeon)."]}}